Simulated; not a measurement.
{"series": "Al(C2H5)2(MeCp)* → Al(C2H5)2* + (MeCp)* (MeCp is methylcyclopentadienyl, C6H7), on the clean faces of conductors", "what_changes": "the face", "about": "These values are gathered from the members' own records, and the series may have further members that aren't given here. A pair of members is compared in the methods that have both. The methods disagree on it if two put it in opposite orders, each by more than any stated margin, and it's otherwise too close to tell if one is within that margin. Signs are counted likewise. A percentage is null where the mean size is within the margin. Agreement between methods doesn't show that they're right.", "quantities": [{"quantity": "the barrier, as the rise from the reactants to the highest of them, the top and the products, in eV", "methods_and_checks": ["Plane-wave PAW DFT. rev-vdW-DF2 made the structures and vibrations, from starts that learned potentials proposed, and r²SCAN+rVV10, optB88-vdW and RPBE are single points on those structures. optB88-vdW is close kin to rev-vdW-DF2, so their agreement shows little, and RPBE has no dispersion, so it binds large fragments too weakly. A star marks what is adsorbed. Each fragment is alone in its cell on a clean face, where a film that grows is crowded and rough. Energies are electronic, with no zero-point energy unless they say so. Against 15 barriers of small molecules on Ru, Rh, Ir and NiAl, derived from measurements (three are those of functionals that match molecular beams, one of them RPBE), the mean absolute error was 0.41 eV (46% of the mean size) in rev-vdW-DF2, 0.50 (55%) in r²SCAN+rVV10, 0.35 (39%) in optB88-vdW and 0.16 (18%) in RPBE. On average rev-vdW-DF2 put the 7 from the gas 0.56 eV (77%) too low, the 5 splittings on the surface 0.29 eV (31%) too low and the 3 recombinations 0.28 eV (22%) too high. In rev-vdW-DF2, 29 differences between them of over 0.2 eV (0.87 on average) were 58% off, and 86% had the right sign. So rev-vdW-DF2 missed our pass mark (0.2 eV and 25%, with differences under 50% off and 85% right in sign). RPBE met it. Trends between faces are barely tested. No measured case had a halogen, a precursor or a large ligand, or was on Mo or a silicide. In all 26 whole reactions that were checked against tabulated enthalpies (of metal halides, carbonyls and RuO₄), all four methods put the way from the gaseous precursor to the film too far uphill, by a mean 1.6 to 1.9 eV a molecule (47% to 57% of the mean size). Their spread doesn't show this error, and how it's shared among the steps is unknown."], "members": [{"member": "Al₃Sc(111)", "rev-vdW-DF2": 0.15, "r²SCAN+rVV10": 0.18, "optB88-vdW": 0.15, "RPBE": 0.11}, {"member": "D0₂₃-ZrAl₃(110)", "r²SCAN+rVV10": 0.29, "optB88-vdW": 0.23, "RPBE": 0.18}]}]}